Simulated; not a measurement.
{"formula": "PtC2N2H8Cl2", "space_group": "P-1", "property": "spin–orbit splittings at the band edges", "method": {"name": "r²SCAN with spin–orbit coupling", "program": "dft", "known_error": "In our tests on 11 semiconductors with no atom heavier than tellurium, r²SCAN's split-off energies were typically 5% under the measured ones (in Carrier and Wei, arXiv:cond-mat/0403409), while its gaps are usually too narrow, and its spin splittings have had only one test against measurement (Sakano et al., arXiv:1205.3005)."}, "notes": ["The bands, and so the gap, were made self-consistent with spin–orbit coupling, with no atom moved.", "The crystal has an inversion, which with time reversal keeps every level twofold, so no band's spins are split.", "Coordinates of k are in the reciprocal axes of the conventional cell.", "The remaining notes are on the crystal's structure and ground state.", "In a crystal of molecules, the gap in r²SCAN+rVV10 was typically 35 to 45% narrower than by G₀W₀ in our tests."], "structure": {"cell": {"a": 6.488, "b": 6.724, "c": 7.981, "alpha": 83.32, "beta": 68.45, "gamma": 67.8}, "sites": [["N", "2i", 0.2236, 0.207, 0.1376], ["N", "2i", 0.2539, 0.6915, 0.763], ["H", "2i", 0.024, 0.4593, 0.3291], ["H", "2i", 0.099, 0.9457, 0.6199], ["H", "2i", 0.1723, 0.2145, 0.417], ["H", "2i", 0.2722, 0.7038, 0.4895], ["H", "2i", 0.3201, 0.0466, 0.1388], ["H", "2i", 0.3397, 0.2859, 0.0816], ["H", "2i", 0.3451, 0.5291, 0.7482], ["H", "2i", 0.3684, 0.7663, 0.7531], ["Pt", "2i", 0.0109, 0.2462, 0.9911], ["C", "2i", 0.0726, 0.2856, 0.3266], ["C", "2i", 0.1454, 0.772, 0.6216], ["Cl", "2i", 0.2593, 0.7054, 0.1512], ["Cl", "2i", 0.3349, 0.1648, 0.7207]], "relaxed_in": "r²SCAN+rVV10", "starting_structure": "a measured one from the Crystallography Open Database"}, "values": {"r²SCAN_gap_without_the_coupling_eV": 2.11, "r²SCAN_gap_with_the_coupling_eV": 2.03, "valence_top_at": "Γ", "conduction_bottom_at": "near k = (0.37, −0.04, 0.29)", "valence_spin_splitting_meV": 0, "valence_spin_splitting_coefficient_α_eV_Å": 0, "conduction_spin_splitting_meV": 0, "conduction_spin_splitting_coefficient_α_eV_Å": 0}, "ground_state": {"method": "r²SCAN+rVV10", "program": "dft", "energy_above_hull_meV_per_atom": 158, "magnetic_order": "none"}, "notes_on_the_results": {"notes": ["Without the coupling, neither edge is a threefold level that lies clear of the other bands, so no split-off energy is given.", "The remaining notes are on the crystal's structure and ground state.", "Its volume ends 5% smaller than in the measured structure from which it began. The calculation leaves out thermal and zero-point expansion."]}, "run_times": {"this_property": ["r²SCAN single point, 2 runs (30 atoms): 5 s (36 k-points) and 10 s (140 k-points) on 16 vCPUs (AMD EPYC).", "r²SCAN single point with band energies, 4 runs (30 atoms, 36 k-points): from 5 s (bands at 15 k-points) to 9 s (bands at 155 k-points) on 16 vCPUs, summing to 28 s.", "r²SCAN+SOC single point with band energies (30 atoms, 36 k-points, with a search for the band edges over many further k-points): 9 s on 16 vCPUs (AMD EPYC).", "Together these used 14 vCPU-minutes."]}}